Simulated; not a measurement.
{"formula": "Cs2AgInCl6", "space_group": "Fm-3m", "property": "a calculation that gave no result", "of": "the paramagnet's gap, local moments and mass enhancement, from its d electrons' repulsion", "method": {"name": "DFT+DMFT, starting from the crystal as relaxed in r²SCAN+rVV10", "program": "Quantum ESPRESSO 7.5", "settings": {"double_counting": "following", "bands": "pbesol", "kelvin": 600, "anion_u": true}, "in_general": "Dynamical mean-field theory solves open d shells' density–density repulsion by quantum Monte Carlo, without magnetic order, spin–orbit coupling or correlations between atoms. It starts from DFT, with a fixed U lowering anions' p levels. U is from linear response (±0.5 eV), and J 70% of the atom's. Gaps are mostly within 1 eV of measurement (Fe₂O₃'s is nearly doubled), γ within about threefold. Some Mott insulators stay metallic. This calculation starts from PBEsol's bands. In our tests its gaps on r²SCAN's and PBEsol's bands differed by up to about 0.8 eV, either way. On r²SCAN's its γ was lower in 9 of 10 metals, typically by 15%, and so further below measurement in 8. On r²SCAN's bands over a third of the high-spin oxides of Mn, Fe and Co didn't settle, and so got no values. On PBEsol's, the fluoride MnF₂'s gap is 2 to 4 eV too narrow. Quantum ESPRESSO gives the bands and U. TRIQS gives the orbitals and lattice sums, and w2dynamics the Monte Carlo, which TRIQS repeats. Our own scripts run the loop, fit the self-energy, and derive gaps, masses and γ."}, "notes": ["Its times may leave out other runs that it had begun."], "structure": {"cell": {"a": 10.423}, "sites": [["Cs", "8c", 0.25, 0.25, 0.25], ["Ag", "4a", 0, 0, 0], ["In", "4b", 0.5, 0.5, 0.5], ["Cl", "24e", 0.2576, 0, 0]], "relaxed_in": "r²SCAN+rVV10", "starting_structure": "a measured one from the Crystallography Open Database"}, "notes_on_the_results": {"notes": ["In PBEsol without spin, the d shell of Ag has under 0.25 states in the nearest 1.5 eV of the filled bands or of the empty ones. That is this method's cut-off, so it finds no open shell to correlate."]}, "run_times": {"this_calculation": ["Quantum ESPRESSO, PBEsol ground state with its orbital projections (10 atoms): 18 s on 16 vCPUs (Intel Xeon)."]}}